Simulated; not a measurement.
{"formula": "BaGeO3", "space_group": "C2/c", "property": "Seebeck coefficient against doping and temperature", "of": {"carriers": "holes"}, "method": {"name": "Boltzmann equation at a constant relaxation time, on r²SCAN's bands with spin–orbit coupling", "program": "The DFT code and BoltzTraP2 26.3.1", "known_error": "In our only tests with gaps over 1 eV in r²SCAN, on three oxides and TiCoSb, whose gaps reach 2.2 eV, it fell short of all 14 measured coefficients, typically by a third. Our checks add no k-points between the lines that a note describes, so a value can occasionally be off by several times what they show, above all where many bands cross near an edge, as in a supercell."}, "notes": ["Each mass is that of one parabolic band with as many holes and the same conductivity or Seebeck coefficient.", "The values without an axis are for grains of all orientations side by side. In so low a symmetry the axes are the conductivity's principal ones, which are found anew at each doping and temperature.", "While one sign of carrier conducts, the coefficient depends on how the relaxation time changes with energy, and not on its length. The second set of values has scattering in proportion to the density of states, which in doped crystals missed measurements by more, nearly always falling short, and sometimes had the wrong sign.", "The highest power factor is sought among the dopings of 10¹⁷ to 10²¹ per cm³ that give the coefficient the carriers' own sign, and leave the Fermi level within 0.5 eV of the gap.", "Doping only moves the Fermi level in the static crystal's bands, which is crude at 10²¹ per cm³. Phonon drag and polarons are left out, and whether the crystal can be so doped or so heated isn't calculated.", "The remaining notes are on the crystal's structure and ground state.", "The gap in r²SCAN is typically 20 to 30% too narrow, by our tests."], "caution": "Some of these results are doubtful; see the notes after them.", "values": {"net_doping_per_cm3": [1e+18, 1e+19, 1e+20, 1e+21], "seebeck_coefficient_microvolt_per_K": {"300 K": [757, 559, 360, 165], "600 K": [817, 618, 420, 222], "900 K": [854, 656, 457, 259]}, "seebeck_coefficient_with_scattering_by_density_of_states_microvolt_per_K": {"300 K": [748, 549, 351, 158], "600 K": [801, 602, 404, 205], "900 K": [835, 636, 438, 239]}, "seebeck_coefficient_by_axis_microvolt_per_K": {"best conducting": {"300 K": [759, 560, 362, null], "600 K": [null, null, null, null], "900 K": [null, null, null, null]}, "second": {"300 K": [743, 544, 345, 144], "600 K": [806, 607, 409, 208], "900 K": [845, 647, 448, 251]}, "third": {"300 K": [771, 572, 374, 175], "600 K": [795, 597, 398, 199], "900 K": [838, 640, 442, 244]}}, "conductivity_over_relaxation_time_1e18_per_ohm_m_s": {"300 K": [0.002, 0.02, 0.19, 1.7], "600 K": [null, null, null, null], "900 K": [null, null, null, null]}, "conductivity_over_relaxation_time_by_axis_1e18_per_ohm_m_s": {"best conducting": {"300 K": [0.0024, 0.024, 0.24, null], "600 K": [null, null, null, null], "900 K": [null, null, null, null]}, "second": {"300 K": [0.0018, 0.018, 0.18, 1.5], "600 K": [0.0011, 0.011, 0.11, 0.97], "900 K": [0.00071, 0.0071, 0.071, 0.66]}, "third": {"300 K": [0.0017, 0.017, 0.17, 1.5], "600 K": [0.001, 0.01, 0.099, 0.89], "900 K": [0.00064, 0.0064, 0.063, 0.59]}}, "fermi_level_below_the_valence_band_top_eV": {"300 K": [-0.18, -0.12, -0.06, 0.0], "600 K": [-0.41, -0.29, -0.17, -0.05], "900 K": [-0.66, -0.48, -0.3, -0.12]}, "conductivity_mass_in_electron_masses": {"300 K": [14, 14, 14, 16], "600 K": [null, null, null, null], "900 K": [null, null, null, null]}, "seebeck_mass_in_electron_masses": {"300 K": [7.7, 7.7, 7.6, 7.0], "600 K": [6.1, 6.1, 6.1, 5.8], "900 K": [5.4, 5.4, 5.4, 5.3]}, "highest_power_factor_over_relaxation_time_1e10_W_per_m_K2_s": {"300 K": 4.7, "600 K": null, "900 K": null}, "doping_at_that_power_factor_per_cm3": {"300 K": 8e+20, "600 K": null, "900 K": null}, "seebeck_coefficient_at_that_power_factor_microvolt_per_K": {"300 K": 187, "600 K": null, "900 K": null}, "gap_of_these_bands_eV": 4.28}, "structure": {"cell": {"a": 13.221, "b": 7.651, "c": 11.681, "beta": 111.69}, "sites": [["Ba", "4c", 0.25, 0.25, 0], ["Ba", "8f", 0.0869, 0.2404, 0.4993], ["Ge", "4e", 0, 0.8319, 0.25], ["Ge", "8f", 0.1243, 0.4577, 0.2468], ["O", "4e", 0, 0.3635, 0.25], ["O", "8f", 0.0479, 0.069, 0.8919], ["O", "8f", 0.1093, 0.3078, 0.7484], ["O", "8f", 0.1253, 0.409, 0.1037], ["O", "8f", 0.2212, 0.4085, 0.3885]], "relaxed_in": "r²SCAN", "starting_structure": "a calculated one from the Alexandria database"}, "ground_state": {"method": "r²SCAN", "program": "dft", "energy_above_hull_meV_per_atom": 0, "magnetic_order": "none"}, "notes_on_the_results": {"notes": ["The holes are so heavy that they may hop rather than move in bands, which the calculation assumes.", "The bands have a gap of 4.28 eV, against a gap of 4.29 eV without spin–orbit coupling.", "Within 0.3 eV of their top, the valence bands have maxima at the zone-boundary point k = (0.5, 0.5, 0) (2 valleys), at the zone-boundary point k = (0, 0, 0.5) (one valley, 0.04 eV lower), at the zone-boundary point k = (0, 0, 0.5) (one valley, 0.15 eV lower), at Γ (one valley, shared by 2 bands, 0.25 eV lower) and further off at other points. Here k is in the reciprocal axes of the conventional cell. Valleys with a barrier of under 15 meV between them count as one. Where two bands cross, the interpolation can make the crossing look like a valley.", "The sums count the calculated bands' states within 1.2 eV of the band edges, with BoltzTraP2's limit on the Fermi function's argument (fd._FD_XMAX) set to 60. For the second set, our script finds the mean squared velocity at each energy in bins of 0.005 meV, on up to eight randomly shifted k-meshes.", "BoltzTraP2 interpolated the bands from 299 k-points that symmetry leaves distinct, and misses further points near the edges by about 1 meV. The crystal's lattice planes lie up to 10.9 Å apart, so each k-point near a band edge was put on a line of 12 across the zone, at right angles to those planes. As a check, the sums were repeated with lines of half as many, and with a Fourier series that is smoother from one line to the next, each time with other random shifts. That changes the given tables of Seebeck coefficients and conductivities by 5% or less, with a coefficient's size taken as at least 86 μV/K and at most 500. Any that it changes by over 5%, or doesn't give, is null, as is an axis's coefficient wherever its conductivity is. So is any mass or power factor that rests on one, or itself changes by over 10%, or whose best doping isn't settled."]}, "run_times": {"this_property": ["r²SCAN+SOC single point with band energies, 3 runs (30 atoms, 18 k-points): from 30 s (bands at 24 k-points) to 86 s (bands at 78 k-points) on 16 vCPUs (AMD EPYC), summing to 2.8 min.", "r²SCAN+SOC single point with band energies, 2 runs (30 atoms, 18 k-points): 4.1 min (bands at 99 k-points) and 4.8 min (bands at 98 k-points) on 16 vCPUs (Intel Xeon).", "BoltzTraP2, band interpolation and Boltzmann transport, 3 runs (30 atoms, 28 bands): from 18 s (218 irreducible k-points) to 19 s (299 irreducible k-points) on 4 vCPUs (AMD EPYC), summing to 55 s.", "BoltzTraP2, band interpolation and search for valleys (30 atoms, 28 bands, 108 irreducible k-points): 2 s on 4 vCPUs (AMD EPYC).", "Together these used 3.2 vCPU-hours."]}}